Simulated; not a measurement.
{"formula": "ZrCrAl4", "space_group": "Pmma", "property": "relaxed structure and formation energy", "method": {"name": "r²SCAN", "program": "dft", "known_error": "On magnetic metals in our tests, it missed measured formation enthalpies by 0.08 eV per atom and volumes by 2% on average. Its competing phases and elements may have used any of our builds. Put on one zero, their energies agreed within 0.13 meV per atom in nine of ten, but about one magnetic run in fifty ended in another state."}, "notes": ["A learned potential took the relaxation's first steps, and DFT finished it. No distortion of lower symmetry was looked for, except any that an order of spins or orbitals brings, so the crystal may be unstable against one.", "The hull is built from a list of measured and predicted phases of these elements, in the same method. Most of those were relaxed by a learned potential and then loosely by DFT, which in a few left the potential's cell as it was.", "In our tests the cohesive energies of 22 transition metals missed by 0.4 eV per atom on average, and a compound carries its elements' errors in proportion.", "The states at the Fermi level are averaged over about 0.1 eV.", "A label such as Al1 counts that element's sites, in the structure's order.", "The formation energy is relative to ω-Zr (lower in r²SCAN than its usual form), antiferromagnetic bcc Cr and fcc Al.", "Our list of phases has no other structure of this formula, so none was compared.", "r²SCAN puts the magnetic metals Cr, Fe and Co too low in energy beside many of their compounds, so one that has been made can seem unstable, most of all where that element is among its competing phases. In our tests, the formation energies of CoSb, Co₂P, Zr₂Co, HfCo₂, FeGe, FeSi and Cr₃Si lay about 0.1 to 0.2 eV per atom above measured ones, but those of Pt's alloys with Cr or Fe (CrPt₃, FePt, FePt₃ and Fe₃Pt) lay about as far below.", "r²SCAN can give a metal moments that are too large, or that the real one lacks, and can choose the wrong order."], "structure": {"cell": {"a": 7.658, "b": 3.987, "c": 6.606}, "sites": [["Zr", "2e", 0.25, 0, 0.3681], ["Cr", "2e", 0.25, 0, 0.7845], ["Al", "2a", 0, 0, 0], ["Al", "2f", 0.25, 0.5, 0.0433], ["Al", "4j", 0.0586, 0.5, 0.6842]], "relaxed_in": "r²SCAN", "before_relaxation": {"source": "a guess, made by putting other elements into a known structure and scaling its cell", "space_group": "Pmma", "cell": {"a": 7.468, "b": 4.012, "c": 6.736}, "sites": [["Zr", "2e", 0.25, 0, 0.3863], ["Cr", "2e", 0.25, 0, 0.8013], ["Al", "2a", 0, 0, 0], ["Al", "2f", 0.25, 0.5, 0.0382], ["Al", "4j", 0.0692, 0.5, 0.7009]]}}, "values": {"formation_energy_eV_per_atom": -0.183, "energy_above_hull_meV_per_atom": 245, "cohesive_energy_eV_per_atom": 4.11, "band_gap_eV": 0.0, "states_at_fermi_level_per_eV_per_atom": 0.39, "unenhanced_sommerfeld_coefficient_mJ_per_K2_per_mol_of_atoms": 0.92, "density_g_per_cm3": 4.14, "volume_Å3_per_atom": 16.81, "magnetic_order": "antiferromagnetic", "kind_of_order_is_decided_in_this_method": true, "net_moment_μB_per_formula_unit": 0.0, "dimensions_of_bonding": 3, "is_polar": false, "nearest_neighbours_Å": {"Cr–Al": 2.39, "Zr–Cr": 2.75}, "neighbours": {"Zr": "1 Cr at 2.75 Å and 12 Al at 2.93 to 3.24 Å", "Cr": "8 Al (2 at 2.39, 4 at 2.56 and 2 at 2.63 Å) and 1 Zr at 2.75 Å", "Al1": "2 Cr at 2.39 Å (180° apart), 8 Al (4 at 2.78 and 4 at 2.92 Å) and 2 Zr at 3.09 Å [cuboctahedron]", "Al2": "2 Cr at 2.63 Å, 8 Al (4 at 2.78, 2 at 2.79 and 2 at 2.97 Å) and 2 Zr at 2.93 Å [distorted cuboctahedron]", "Al3": "2 Cr at 2.56 Å, 6 Al at 2.59 to 2.97 Å and 4 Zr (2 at 3.11 and 2 at 3.24 Å)"}, "shortest_distances_of_other_pairs_Å": {"Zr–Zr": 3.99, "Cr–Cr": 3.99}, "lowest_mixture_of_other_formulas": [{"formula": "ZrAl3", "space_group": "I4/mmm", "share_of_atoms": 0.667, "formation_energy_eV_per_atom": -0.525, "structure_is_from": "the Materials Project"}, {"formula": "CrAl", "space_group": "Pm-3m", "share_of_atoms": 0.333, "formation_energy_eV_per_atom": -0.232, "structure_is_by_analogy": true}], "energy_above_that_mixture_meV_per_atom": 245}, "run_times": {"relaxation_and_ground_state": ["The learned potential PET-OMat, first guess at the structure, which DFT may not use (12 atoms): 8 s on 4 vCPUs (Intel Xeon).", "r²SCAN single point, 2 runs (12 atoms): 8 s (54 k-points, spin-polarised) and 19 s (224 k-points, light settings) on 4 vCPUs (AMD EPYC).", "r²SCAN single point, 23 runs (spin-polarised): from 8 s (12 atoms, 224 k-points, light settings) to 19 s (24 atoms, 240 k-points) on 16 vCPUs (AMD EPYC), summing to 4.9 min.", "r²SCAN relaxation, 2 runs (spin-polarised, 5 steps): 13 s (12 atoms, 200 k-points) and 17 s (24 atoms, 120 k-points) on 16 vCPUs (AMD EPYC).", "r²SCAN single point, 2 runs (12 atoms, spin-polarised, light settings): 14 s (224 k-points) and 17 s (240 k-points) on 16 vCPUs (AMD EPYC).", "r²SCAN single point with band energies (24 atoms, 240 k-points, bands at 132 k-points, spin-polarised): 37 s on 16 vCPUs (AMD EPYC).", "Together these used 1.8 vCPU-hours."]}}